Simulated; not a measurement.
{"material": "perovskite SrTiO₃ with 1 Si for Ti in 4 formula units, stress-free", "wanted": "its permittivity, soft modes and gap, as a capacitor's dielectric", "series": ["perovskite SrTiO₃ with n times 1 Si for Ti, in the lowest arrangement found, stress-free: the share changes", "perovskite SrTiO₃ with n times 1 Si for Ti, with its cations in a quasi-random order, stress-free: the share changes", "perovskite SrTiO₃ with 1 M for Ti in 4 formula units, stress-free: M changes"], "method": "Plane-wave PAW DFT in VASP 6.6.1 (a patched build, r10), at 0 K and without spin, in a neutral periodic cell, Sr₄Ti₃SiO₁₂. It has a cutoff of 600 eV, mostly the GW potentials, a correction for Pulay stress, and 16 k-points, moved a quarter of a step off Γ. The learned potential PET-MAD searched for distortions from 34 shaken starts, and PBEsol relaxed its lowest minimum. Each functional relaxed the atoms and the lattice itself, and went on downhill wherever a vibration at Γ was unstable, alone or with a strain, whose stiffness was taken from the learned potential. So only distortions with this cell's period were tried. Force constants are by central differences: along all 57 directions in PBEsol, and along the soft and polar ones (12 in r²SCAN+rVV10 and 13 in the LDA) in the others, with PBEsol's between the rest. Optical permittivities and Born charges are by perturbation theory, which VASP doesn't have for meta-GGAs. So each permittivity that is labelled r²SCAN+rVV10 has that functional's structure and forces, but PBEsol's optical part and Born charges on that structure. For fields of 1 MV/cm, the atoms are relaxed at fixed strain under the field's forces on their zero-field Born charges, with the symmetry that the field leaves. Gaps are on a finer mesh through Γ. A hybrid's is for the r²SCAN+rVV10 structure, as PBEsol's gap there plus the hybrid's change from it on a coarse mesh. The dielectric-dependent hybrid is PBE0 with its share of exact exchange set to 1 over PBEsol's mean optical permittivity there.", "definitions": "Permittivities are relative and at fixed strain, for one domain with classical ions at 0 K, and have no part from moving walls, hopping defects or carriers. a, b and c are the conventional axes of the ideal perovskite structure, as this cell deforms them. Where it shears them, values along a, b and c are along the three perpendicular directions that lie nearest to them. A mean is a third of the trace. A numerical range is for every force constant being 0.1 eV/Å² stiffer or softer, and a permittivity is given as over a value where a direction that carries a dipole is too flat to resolve. The permittivity between two fields is the change in electric displacement over the change in field, each applied to the relaxed cell. An axis's soft mode is the lowest transverse vibration that gives at least a tenth of the ions' permittivity along it, or else the one that gives most. Where several give about a tenth, a slight change in the forces can change which that is. A negative frequency is an imaginary one. A polar distortion is one that allows a polarisation which the ions on their ideal sites wouldn't, and may be only a dopant's off-centring. Shifts are from the nearest ideal sites, less the anions' mean shift. Their polarisation has no part from the electrons, and includes that of the atoms that move around a dopant or vacancy, which isn't ferroelectricity. Space groups hold within 0.012 Å, and coordinations are Hoppe's effective ones. A cell's framework is the bonds of the cations on Ti's sites, up to 1.3 times each one's mean length. The cell counts as its phase while it keeps most of the ideal framework's bonds, gains few others, and keeps roughly its shape, so it may be tilted, distorted, or rebuilt around a dopant.", "known_errors": ["Against measurements, where the first method is judged by marks that were set beforehand. In these checks alone, a cell with any polar distortion counts as having a 1/ε of 0, since none of the measured crystals is ferroelectric.", "1/ε of titanates and KTaO₃ at room temperature, in r²SCAN+rVV10, PBEsol and the LDA: 5 values are off by a mean 46%, 61% and 32%, or with signs −43%, −61% and −12% (mark 20%). That misses. Scored again afterwards, with each polar cell's own permittivity: 5 values are off by a mean 36%, 42% and 32%, or with signs −33%, −41% and −12%.", "1/ε of rutile, titanates and BaZrO₃ under 50 K, in r²SCAN+rVV10, PBEsol and the LDA: 6 values are off by a mean 32%, 49% and 31%, or with signs −27%, −49% and −2.7% (mark 20%). That misses.", "1/ε between undoped oxides or their axes, in r²SCAN+rVV10, PBEsol and the LDA: 20 changes are off by 23%, 24% and 26% of their mean size (mark 50%); the sign is right in 20, 20 and 20 of 20 (mark 80%). That passes. Scored again afterwards, with each polar cell's own permittivity: 20 changes are off by 24%, 26% and 26% of their mean size; the sign is right in 20, 19 and 20 of 20.", "1/ε with doping or alloying, in rutile, perovskites and MgO, where Al in rutile has only a sign, in r²SCAN+rVV10, PBEsol and the LDA: 7 changes are off by 132%, 122% and 136% of their mean size (mark 50%); the sign is right in 8, 5 and 7 of 10 (mark 80%). That misses. Scored again afterwards, with each polar cell's own permittivity: 7 changes are off by 62%, 72% and 63% of their mean size; the sign is right in 8, 6 and 7 of 10.", "Whether a crystal, alloy or strained film is ferroelectric when cold, in r²SCAN+rVV10, PBEsol and the LDA: it's right in 17, 15 and 17 of 19 (mark 80%). That passes.", "SrTiO₃'s permittivity between ±1 MV/cm at room temperature, from a fit that is probably extrapolated, and which of two directions in rutile a field lowers more, in r²SCAN+rVV10, PBEsol and the LDA: 1 value is off by 39%, 54% and 17%, or with signs 39%, 54% and 17% (mark 30%); the sign is right in 1, 1 and 1 of 1 (mark 100%). That misses.", "Undoped oxides' soft modes at room temperature, in r²SCAN+rVV10, PBEsol and the LDA: 11 values are off by a mean 17%, 27% and 15%, or with signs −14%, −27% and −9% (mark 15%). That misses.", "Undoped oxides' lattice constants at room temperature, in r²SCAN+rVV10, PBEsol and the LDA: 12 values are off by a mean 0.2%, 0.3% and 1.2%, or with signs −0.2%, −0.3% and −1.2% (mark 0.5%). That passes.", "Undoped oxides' optical permittivity, which for the first method is PBEsol's on its structure, in r²SCAN+rVV10, PBEsol and the LDA: 7 values are off by a mean 15%, 16% and 15%, or with signs 15%, 16% and 15% (mark 10%). That misses.", "Undoped oxides' gaps, mostly optical ones, in HSE06, the dielectric-dependent hybrid, r²SCAN+rVV10, PBEsol and the LDA: 18 values are off by a mean 8%, 6%, 29%, 42% and 40%, or with signs −2.6%, 3.0%, −29%, −42% and −40% (mark 10%); 11 changes are off by 38%, 20%, 38%, 48% and 43% of their mean size (mark 50%); the sign is right in 10, 11, 10, 9 and 10 of 11 (mark 80%). That passes.", "Undoped SrTiO₃ is slightly ferroelectric here in r²SCAN+rVV10 and PBEsol, but not in the LDA, so a change that undoes this can raise its permittivity. The real crystal isn't polar even when cold, because of its ions' quantum motion, which is left out here.", "A ferroelectric cell's permittivity is that of one frozen domain. So a dopant or strain that makes it more polar can lower it here, and yet raise it at room temperature, by bringing the Curie point nearer. No such permittivity has a check against measurements.", "A finer k-mesh moved a soft mode's force constant by up to 0.1 eV/Å² in rutile, anatase and SrTiO₃, which is about 3% of a permittivity of 100, and 30% of one of 1,000. Equivalent axes can differ by as much. Four cases were repeated whole on finer meshes, which moved their gaps by under 1%.", "In the first 63 repeats in Quantum ESPRESSO, with other potentials, PBEsol's 1/ε differed by a median 3%. Soft crystals differed more: KTaO₃'s permittivity was about 330 here and 2,500 there, and BaO's 109 and 75.", "A doped cell is one arrangement, and not an average over them. So the arrangement, and the cell's shape, can decide the sign of a change, and of a trend with the share.", "The learned potential slightly favours polar forms. Of the first 135 cells that were searched again from another seed, two ended lower, by 1 and 4 meV per formula unit. "], "static_permittivity_along_a_b_c": {"r²SCAN+rVV10": [115, 115, 87.5], "PBEsol": [140, 140, 94.7], "LDA": [92.3, 92.3, 69.5]}, "mean_static_permittivity": {"r²SCAN+rVV10": 106, "PBEsol": 125, "LDA": 84.7}, "optical_permittivity_along_a_b_c": {"PBEsol on the r²SCAN+rVV10 structure": [5.78, 5.78, 5.72], "PBEsol": [5.77, 5.77, 5.72], "LDA": [5.75, 5.75, 5.71]}, "along b (the most polarisable axis in PBEsol)": {"static_permittivity's_numerical_range": {"r²SCAN+rVV10": [110, 121], "PBEsol": [132, 150], "LDA": [88.6, 96.4]}, "permittivity_between_fields_of_±1_MV_per_cm": {"r²SCAN+rVV10": 102, "PBEsol": 112, "LDA": 85.2}, "polarisation_gained_in_each_field_uC_per_cm2": {"r²SCAN+rVV10": [8.97, 8.97], "PBEsol": [9.82, 9.82], "LDA": [7.45, 7.45]}, "energy_stored_in_each_field_J_per_cm3": {"r²SCAN+rVV10": [4.19, 4.19], "PBEsol": [4.42, 4.42], "LDA": [3.57, 3.57]}}, "soft_mode_along_a_b_c_per_cm": {"r²SCAN+rVV10": [111, 111, 154], "PBEsol": [99, 99, 152], "LDA": [109, 109, 174]}, "its_share_of_the_ions'_permittivity": {"r²SCAN+rVV10": [0.31, 0.31, 0.53], "PBEsol": [0.47, 0.47, 0.77], "LDA": [0.28, 0.28, 0.17]}, "the_cell's_lowest_and_highest_optical_vibration_per_cm": {"PBEsol": [93, 846]}, "gap_eV": {"r²SCAN+rVV10": 2.24, "PBEsol": 1.91, "LDA": 1.95, "HSE06": 3.36, "dielectric-dependent hybrid": 3.41}, "dielectric-dependent_hybrid's_share_of_exact_exchange": 0.174, "space_group": {"r²SCAN+rVV10": "P4/m", "PBEsol": "P4/m", "LDA": "P4/m"}, "a_b_c_A": {"r²SCAN+rVV10": [3.831, 3.831, 3.843], "PBEsol": [3.824, 3.824, 3.846], "LDA": [3.788, 3.788, 3.816]}, "angles_deg": {"r²SCAN+rVV10": [90.0, 90.0, 90.0], "PBEsol": [90.0, 90.0, 90.0], "LDA": [90.0, 90.0, 90.0]}, "volume_per_formula_unit_A3": {"r²SCAN+rVV10": 56.4, "PBEsol": 56.23, "LDA": 54.74}, "mean_polar_shift_of_Ti_along_a_b_c_A": {"r²SCAN+rVV10": [0.0, 0.0, 0.0], "PBEsol": [0.0, 0.0, 0.0], "LDA": [0.0, 0.0, 0.0]}, "mean_angle_at_the_anions_that_join_octahedra_deg": {"r²SCAN+rVV10": 176.6, "PBEsol": 175.2, "LDA": 174.5}, "what_explains_them_in_r²SCAN+rVV10": {"by_element": {"Sr": {"mean_bond_A": 2.703, "shortest_bond_A": 2.64, "coordination": 11.8, "largest_shift_A": 0.04, "mean_PBEsol_born_charge_along_a_b_c_e": [2.55, 2.55, 2.57]}, "Si": {"mean_bond_A": 1.829, "shortest_bond_A": 1.82, "coordination": 6.0, "largest_shift_A": 0.0, "mean_PBEsol_born_charge_along_a_b_c_e": [5.31, 5.31, 5.23]}, "Ti": {"mean_bond_A": 1.945, "shortest_bond_A": 1.906, "coordination": 5.9, "largest_shift_A": 0.0, "mean_PBEsol_born_charge_along_a_b_c_e": [6.86, 6.86, 6.78]}, "O": {"largest_shift_A": 0.15, "mean_PBEsol_born_charge_along_a_b_c_e": [-3.01, -3.01, -2.99]}}, "framework's_bonds": {"ideal": 24, "lost": 0, "new": 0}, "valence_edge": {"over_the_mean_potential_at_the_oxygen_cores_eV": 122.36, "elements'_shares": {"O": 0.98}}, "conduction_edge": {"over_the_mean_potential_at_the_oxygen_cores_eV": 124.6, "elements'_shares": {"Ti": 0.96}}}, "changes": {"from": "perovskite SrTiO₃, stress-free", "1000 over the mean static permittivity": {"r²SCAN+rVV10": 7.9, "PBEsol": 4.9, "LDA": 10.3, "methods_agree_on_the_sign": "yes"}, "the permittivity between fields of ±1 MV/cm along the most polarisable axis": {"r²SCAN+rVV10": -137.0, "PBEsol": -155.0, "LDA": -109.8, "methods_agree_on_the_sign": "yes"}, "the gap, in eV": {"r²SCAN+rVV10": -0.14, "PBEsol": -0.21, "LDA": -0.03, "HSE06": -0.13, "dielectric-dependent hybrid": -0.01, "methods_agree_on_the_sign": "too close to tell"}}, "r²SCAN+rVV10_structure": {"cell_A": [[3.831, 3.831, 0.0], [3.831, -3.831, 0.0], [0.0, 0.0, -7.687]], "fractional_positions": {"Sr": "0.0000 0.0000 0.5057; 0.0000 0.0000 0.9943; 0.5000 0.5000 0.5057; 0.5000 0.5000 0.9943", "Si": "0.0000 0.5000 0.7500", "Ti": "0.0000 0.5000 0.2500; 0.5000 0.0000 0.7500; 0.5000 0.0000 0.2500", "O": "0.0000 0.5000 0.5132; 0.0000 0.5000 0.9868; 0.2418 0.2632 0.7500; 0.5000 0.0000 0.5021; 0.2297 0.2306 0.2500; 0.5000 0.0000 0.9979; 0.2368 0.7418 0.7500; 0.2694 0.7297 0.2500; 0.7632 0.2582 0.7500; 0.7582 0.7368 0.7500; 0.7306 0.2703 0.2500; 0.7703 0.7694 0.2500"}}, "run_times": ["a search with the learned potential PET-MAD (20 atoms): 115 s on 16 vCPUs (AMD EPYC).", "PBEsol relaxation in VASP, 2 runs (20 atoms): 220 to 1,354 s each on 16 vCPUs (AMD EPYC, Intel Xeon).", "PBEsol forces on displaced atoms in VASP, 2 runs (20 atoms): 706 to 746 s each on 16 vCPUs (AMD EPYC, Intel Xeon).", "r²SCAN+rVV10 relaxation in VASP (20 atoms): 560 s on 16 vCPUs (AMD EPYC).", "PBEsol permittivity and Born charges by perturbation theory in VASP, 2 runs (20 atoms): 625 to 717 s each on 16 vCPUs (AMD EPYC).", "r²SCAN+rVV10 forces on displaced atoms in VASP, 2 runs (20 atoms): 471 to 858 s each on 16 vCPUs (AMD EPYC).", "r²SCAN+rVV10 relaxation under constant forces in VASP (20 atoms): 1,001 s on 16 vCPUs (AMD EPYC).", "r²SCAN+rVV10 levels on a fine mesh in VASP (20 atoms): 443 s on 16 vCPUs (AMD EPYC).", "PBEsol relaxation under constant forces in VASP (20 atoms): 227 s on 16 vCPUs (AMD EPYC).", "PBEsol levels on a fine mesh in VASP, 2 runs (20 atoms): 145 to 186 s each on 16 vCPUs (AMD EPYC).", "LDA relaxation in VASP (20 atoms): 330 s on 16 vCPUs (AMD EPYC).", "LDA forces on displaced atoms in VASP, 2 runs (20 atoms): 152 to 312 s each on 16 vCPUs (AMD EPYC).", "LDA permittivity and Born charges by perturbation theory in VASP (20 atoms): 385 s on 16 vCPUs (Intel Xeon).", "LDA relaxation under constant forces in VASP (20 atoms): 148 s on 16 vCPUs (Intel Xeon).", "LDA levels on a fine mesh in VASP (20 atoms): 120 s on 16 vCPUs (Intel Xeon).", "HSE06 single point in VASP (20 atoms): 419 s on 32 vCPUs (AMD EPYC).", "dielectric-dependent hybrid single point in VASP (20 atoms): 345 s on 32 vCPUs (AMD EPYC)."]}